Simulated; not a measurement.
{"formula": "Bi2CoTiO6", "space_group": "R3", "property": "effective masses", "method": {"name": "r²SCAN+U without spin–orbit coupling or phonons, as the bare bands' conductivity masses, averaged over each edge's carriers at 300 K", "program": "The DFT code and BoltzTraP2 26.3.1"}, "notes": ["A carrier's mass is the harmonic mean over directions.", "The distance to the next band is the least at one k-point, among the states within 0.1 eV of the edge.", "Spin–orbit coupling on its heavy atoms can change the masses markedly.", "The moments are held in their order, which a real crystal may have lost at 300 K. Another order, even of nearly the same energy, can halve or double a heavy mass.", "Values are capped at 50 mₑ. A heavier mass is only rough, and the interpolation's noise can make it far too light.", "These masses can depend strongly on the U, and with the same U two codes differed by a quarter in one of our tests. Real carriers in such a crystal may hop as small polarons, which are left out.", "The remaining notes are on the crystal's structure and ground state.", "In our tests on oxides, the gap in r²SCAN with a U missed measured ones by 0.5 eV on average, and was about as often too wide as too narrow.", "With spin–orbit coupling a gap in r²SCAN+U is usually too narrow, so it needn't be nearer the real one than the gap without.", "r²SCAN+U can choose the wrong magnetic order, or give one to a crystal that really has none."], "caution": "Some of these results are doubtful; see the notes after them.", "structure": {"cell": {"a": 5.615, "c": 13.967}, "sites": [["Bi", "3a", 0, 0, 0], ["Bi", "3a", 0, 0, 0.4952], ["Co", "3a", 0, 0, 0.7211], ["Ti", "3a", 0, 0, 0.2188], ["O", "9b", 0.1006, 0.7342, 0.7835], ["O", "9b", 0.1029, 0.337, 0.2808]], "relaxed_in": "r²SCAN+U (U = 2.3 eV on Co and 1.4 eV on Ti)", "starting_structure": "a calculated one from the Alexandria database"}, "values": {"electron_mass_mₑ": 1.5, "electron_masses_by_direction_mₑ": {"in the ab plane": 2.0, "along c": 0.96}, "electron_density_of_states_mass_mₑ": 1.5, "effective_density_of_conduction_states_at_300_K_per_cm3": 4.5e+19, "distance_to_the_next_conduction_band_of_its_spin_eV": 0.07, "hole_mass_mₑ": 4.2, "hole_masses_by_direction_mₑ": {"in the ab plane": 2.9, "along c": "over 50"}, "hole_density_of_states_mass_mₑ": 8.1, "effective_density_of_valence_states_at_300_K_per_cm3": 5.8e+20, "distance_to_the_next_valence_band_of_its_spin_eV": 0.1}, "ground_state": {"method": "r²SCAN+U", "program": "dft", "energy_above_hull_meV_per_atom": 22, "magnetic_order": "antiferromagnetic"}, "notes_on_the_results": {"notes": ["Holes: 2.88 mₑ in the ab plane and 54 along c, with a harmonic mean of 4.21. Their density-of-states mass, with all bands and valleys, is 8.15 mₑ. At the edge's own wavevector, the next band of its spin lies 0.23 eV lower. Among the states within 0.1 eV of the edge, that vertical distance falls to about 0.10 eV.", "The magnetic cell is twice as large as the crystal's primitive cell. That folds the bands, so the next band can be the same one, brought from another wavevector."], "on_the_method": {"known_error": "We have no test on magnets or on bands as narrow as its holes', whose masses depend strongly on the functional and the U, and whose real carriers often hop as small polarons."}}, "run_times": {"this_property": ["r²SCAN+U single point with band energies, 6 runs (20 atoms, 196 k-points, spin-polarised): from 26 s (bands at 1 k-point) to 2.1 min (bands at 320 k-points) on 16 vCPUs (AMD EPYC), summing to 7.9 min.", "BoltzTraP2, band interpolation and Boltzmann transport (20 atoms, 18 bands, 366 irreducible k-points): 12 s on 4 vCPUs (AMD EPYC).", "Together these used 2.1 vCPU-hours."]}}